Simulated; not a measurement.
{"property": "adsorption energy", "adsorbate": "SiMe(NMe2)3", "adsorbate_name": "tris(dimethylamino)(methyl)silane", "adsorbate_formula": "C7H21N3Si", "surface": "α-cristobalite SiO₂(101) with 4.9 single silanols per nm²", "series": ["Adsorption of SiMe(NMe2)3 on the metals, nitrides and oxides that meet in selective deposition, changing the surface"], "definition": "The energy of the slab with one adsorbate, less those of the relaxed clean slab and the free adsorbate, so that a negative one means binding. It has no zero-point, thermal or spin–orbit term.", "method": "Plane-wave PAW DFT, with a dipole correction and Gaussian smearing of 0.01 eV, extrapolated to none. r²SCAN+rVV10 relaxed the slabs at a cutoff of 570 eV with the Γ point. rev-vdW-DF2, RPBE-D3, HSE06-D3 and ωB97M-V are self-consistent single points on those structures, at 510 eV (570 for ωB97M-V). D3 is the dftd3 library's, with zero damping for RPBE and Becke–Johnson damping for HSE06. The free adsorbate is in a box, at Γ, relaxed from a conformer that the learned potential OrbMol chose. The DFT code's cutoffs are the middle of a smooth edge, and its single points have its search for lower electronic states. The slab's runs have no spin, and that with the adsorbate was tested for a magnetic state.", "slab": "The slab was cut from the bulk crystal, with two sheets of tetrahedra. Its lowest layers are held at the bulk's places, and their cut bonds are capped with H. Its top was annealed with the learned potential PET-MAD-S 1.6, and r²SCAN+rVV10 then chose among several forms. Its cell has 64 O, 32 Si and 16 H, and one adsorbate on one side, which is 0.61 per nm².", "search": "The learned potential PET-MAD with D3 and another learned potential proposed poses from 240 starts and 48 further moves. DFT took a few steps in 10 trials, and went on to relax 5. The search was for the whole molecule, and didn't look for its reactions, whose products may lie much lower. Starts were put in contact, so a barrier may lie between the gas and a structure here.", "known_errors": "Against 14 measured energies of small molecules on hydroxylated silica, r²SCAN+rVV10 failed our check. It missed them by 0.51 eV on average (95% of their mean), mostly binding too strongly, and changes between like cases by 0.30 eV (326%). The other methods' errors in the energies were 83% in rev-vdW-DF2, 78% in RPBE-D3, 101% in HSE06-D3 and 93% in ωB97M-V. All but one of those cases set a powder against the best site of a small patch of glass, which has deep hollows and strained Si. They leave out additions across a Si–O bond, by a rule made after the first results. On quartz, the one crystal, r²SCAN+rVV10's error was 5%. None of those adsorbates had Si. In 76 adsorptions of molecules on silicon and, less often, its oxide and nitride, mostly weak ones, the mean differences from our values corrected to CCSD(T) were 8% (0.05 eV) for r²SCAN+rVV10, 10% for rev-vdW-DF2, 12% for ωB97M-V, 15% for RPBE-D3 and 17% for HSE06-D3. In 70 random cases, two searches that were at least as thorough as this one differed by over 0.05 eV in five (by up to 1.2 eV, or about 50%), and in a sixth only one of them found a minimum with the molecule whole. So a lower structure is missed in a few per cent or more. In 25 cases, 1.3 to 2 times the area moved the energy by 0.02 eV on average (1%), and 0.19 at most. In 27 cases on nine crystalline faces, a slab half as thick again moved it by 0.01 eV on average (1%) and 0.08 at most, but on rutile TiO₂(110) the thickness moved it by up to 0.3 eV (12%).", "adsorption_energy_eV": {"r²SCAN+rVV10": -1.04, "rev-vdW-DF2": -0.94, "RPBE-D3": -0.97, "HSE06-D3": -1.04, "ωB97M-V": -1.0}, "agreement": "The 5 functionals agree on the sign. They span 0.10 eV, or 10% of r²SCAN+rVV10's value.", "log10_of_the_desorption_rate_per_s": {"about": "Only an estimate, which takes the binding energy for the barrier. Its prefactor of 1e16 per second is assumed, and could be off by two or three powers of ten. Each 0.1 eV of error in the energy is about another, and r²SCAN+rVV10 mostly binds too strongly, so the true rate is probably higher, and may lie outside the range. A reaction may come first.", "150 °C": {"r²SCAN+rVV10": 4, "range_over_the_functionals": [4, 5]}, "300 °C": {"r²SCAN+rVV10": 7, "range_over_the_functionals": [7, 8]}}, "in_r²SCAN+rVV10": {"geometry": {"about": "A bond here is a distance within 0.4 Å of the sum of two covalent radii, or 0.3 Å with H.", "binding": "No atom of it is within bonding distance of the surface. It accepts 1 hydrogen bond.", "hydrogen_bonds_ang": [{"surface O–H···N": 1.56}], "height_of_its_lowest_C_over_the_outermost_O_ang": 1.15, "its_most_changed_bonds_free_and_adsorbed_ang": {"Si–N": [[1.722, 1.78], [1.722, 1.713], [1.722, 1.713]], "C–N": [[1.447, 1.472], [1.445, 1.47], [1.445, 1.453], [1.445, 1.45]], "Si–C": [[1.867, 1.857]]}, "largest_move_in_the_slab_but_for_H_ang": {"O": 0.28}, "shortest_distance_to_its_periodic_images_ang": 6.22}, "parts_of_the_energy_eV": {"straining_the_slab": 0.26, "straining_the_adsorbate": 0.11, "between_its_periodic_images_without_the_slab": 0.0, "joining_the_two_in_those_shapes": -1.41}, "rVV10's_term_within_the_whole_eV": -0.46, "bader_charges_e": {"net_on_the_adsorbate's_atoms": 0.12, "at_its_closest_bonds_before_and_after": {"surface H (which had bonds to 1 O)": [0.62, 0.62], "adsorbate N (which had bonds to 2 C and 1 Si)": [-1.53, -1.46]}}, "dipole_of_the_free_adsorbate_debye": 0.25, "shift_of_the_vacuum_level_on_adsorption_eV": -0.54, "other_relaxed_structures": [{"binding": "No atom of it is within bonding distance of the surface. It accepts 1 hydrogen bond.", "energy_from_the_same_zero_eV": -1.01}], "structure": {"about": "In Å, from the slab's nearest atom, with z along the outward normal.", "cell_ang": [[12.857, 0.0, 0.0], [-2.052, 12.692, 0.0], [0.0, 0.0, 29.0]], "adsorbate": ["Si -1.53 -1.39 1.93", "C -1.85 -2.68 0.63", "H -1.90 -2.21 -0.35", "H -2.83 -3.14 0.82", "H -1.12 -3.48 0.59", "C -1.29 -3.55 3.70", "N -1.43 -2.13 3.47", "C -1.37 -1.36 4.69", "H -0.33 -3.80 4.16", "H -2.08 -3.92 4.37", "H -1.37 -4.11 2.76", "H -0.39 -1.47 5.19", "H -2.14 -1.68 5.40", "H -1.52 -0.30 4.48", "C 1.12 -1.49 1.35", "N -0.02 -0.57 1.45", "C 0.37 0.61 2.24", "H 1.98 -0.95 0.93", "H 1.41 -1.90 2.32", "H 0.88 -2.32 0.67", "H 0.73 0.33 3.24", "H 1.18 1.14 1.73", "H -0.48 1.28 2.36", "C -2.83 0.92 1.04", "N -2.71 -0.14 2.02", "C -3.95 -0.36 2.74", "H -1.93 1.01 0.44", "H -3.01 1.88 1.53", "H -3.67 0.74 0.36", "H -4.24 0.55 3.29", "H -4.78 -0.60 2.05", "H -3.85 -1.17 3.45"], "nearest_atoms_of_the_slab": ["H 0.00 0.00 0.00", "H 3.80 -0.50 -0.48", "O 0.17 0.45 -0.92", "H -2.38 3.44 -0.56", "O -0.18 -4.18 -1.85", "O 3.86 0.47 -0.47", "O -1.41 -0.84 -2.69", "H -5.24 -3.65 -0.45", "O -1.77 -5.93 -0.53", "O -3.90 -0.98 -1.85", "H 0.15 2.60 -0.54", "O -3.29 3.48 -0.88", "O -2.74 1.36 -2.42", "O -2.77 -4.32 -2.29", "O 0.91 -1.78 -2.27", "O -5.49 -2.72 -0.51", "Si -1.45 -5.18 -1.94", "O -0.09 3.54 -0.55", "O 4.07 -2.84 -0.84", "Si 0.09 -0.38 -2.30", "Si -2.88 -0.20 -2.83", "Si -3.54 2.76 -2.33", "H -4.11 -6.07 -0.52", "H -1.50 -6.85 -0.45", "Si 0.84 -3.32 -2.76", "Si -5.17 -1.99 -1.93", "O -5.10 2.41 -2.54", "H 4.98 -2.84 -0.50"]}}, "orbital_levels_from_the_vacuum_eV": {"about": "A thin slab's edges differ from a thick crystal's, and may be those of either face. An empty level within 1.2 eV of the vacuum is left out.", "r²SCAN+rVV10": {"clean_slab_over_the_whole_zone": {"highest_filled": -8.31, "lowest_empty": -1.59}, "free_adsorbate": {"highest_filled": -4.88}, "with_the_adsorbate_on_the_mesh": {"highest_filled": -5.13, "shares_of_those_on_the_adsorbate": [0.99]}}, "HSE06": {"clean_slab_over_the_whole_zone": {"highest_filled": -9.17, "lowest_empty": -1.4}, "free_adsorbate": {"highest_filled": -5.57}, "with_the_adsorbate_on_the_mesh": {"highest_filled": -5.8, "shares_of_those_on_the_adsorbate": [0.98]}}}, "runs_below": "They are those on the slab with its adsorbate, and any that ran out of memory. The references' had like inputs, and are left out with their warnings. The first steps were stopped after six on purpose, which the DFT code can call a failure.", "run_times": ["relaxations with a learned potential, and not DFT (144 atoms): 55 s on one shared H100.", "search for poses with the learned potential PET-MAD-S 1.6.0 and D3 (144 atoms): 2,033 s on 16 vCPUs (AMD EPYC).", "r²SCAN+rVV10 first steps from several poses in the DFT code, 3 runs (144 atoms): 142 to 334 s each on 8 vCPUs (AMD EPYC).", "r²SCAN+rVV10 relaxation, 5 runs (144 atoms): 227 to 622 s each on 8 vCPUs (AMD EPYC, Intel Xeon).", "r²SCAN+rVV10 single point, 2 runs (144 atoms): 155 to 171 s each on 8 vCPUs (AMD EPYC).", "rev-vdW-DF2 and RPBE single points (144 atoms): 70 s on 8 vCPUs (AMD EPYC).", "HSE06 single point (144 atoms): 21 s on one H200.", "ωB97M-V single point (144 atoms): 28 s on one H200."]}